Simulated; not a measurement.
{"formula": "C10H10N4", "space_group": "P-1", "property": "refractive index and optical absorption", "method": {"name": "r²SCAN+rVV10 by independent particles, moved to HSE06's gap, without excitons, local fields, phonons or spin–orbit coupling", "program": "dft", "known_error": "In our tests on three crystals of molecules or rare-gas atoms the refractive index was 6 to 9% too high, partly because their relaxed cells are denser than the measured ones."}, "notes": ["Local fields, which are strong in a molecule or a molecular ion, would lower the index most along its bonds, and can halve the birefringence.", "The onsets rest on HSE06's gap, which is too narrow in such crystals, and leave out excitons, which lower a real edge and so take back much of that error, or reverse it. In our two tests, that gap lay 0.3 and 0.4 eV above the measured edge of absorption.", "Coordinates of k are in the reciprocal axes of the conventional cell.", "The remaining notes are on the crystal's structure and ground state.", "In a crystal of molecules, the gap in r²SCAN+rVV10 was typically 35 to 45% narrower than by G₀W₀ in our tests."], "values": {"refractive_index_at_long_wavelengths": 1.83, "electronic_permittivity": 3.34, "refractive_index_at_589_nm": 1.89, "refractive_index_at_589_nm_by_polarisation": {"at 30° from a": 1.52, "at 49° from b": 1.89, "at 32° from c": 2.2}, "birefringence_at_long_wavelengths": 0.577, "birefringence_at_589_nm": 0.674, "abbe_number": 17, "onset_of_direct_absorption_at_1_per_μm_eV": 3.89, "onset_above_band_gap_eV": 0.22, "onset_of_direct_absorption_at_10_per_μm_eV": 4.36, "direct_absorption_at_589_nm_per_μm": 0, "efficiency_of_an_ideal_solar_cell_0.5_μm_thick_by_direct_absorption_percent": 0.2}, "structure": {"cell": {"a": 3.783, "b": 5.845, "c": 9.887, "alpha": 102.71, "beta": 90.64, "gamma": 94.36}, "sites": [["C", "2i", -0.0094, 0.4216, 0.3035], ["C", "2i", 0.0574, 0.4563, 0.5603], ["C", "2i", 0.2507, 0.2906, 0.7816], ["C", "2i", 0.3035, 0.1714, 0.6452], ["C", "2i", 0.3586, 0.1965, 0.9028], ["H", "2i", 0.1116, 0.2552, 0.284], ["H", "2i", 0.1507, 0.2125, 0.9793], ["H", "2i", 0.4194, 0.0131, 0.871], ["H", "2i", 0.4286, 0.0061, 0.6241], ["H", "2i", 0.4065, 0.6999, 0.0444], ["N", "2i", 0.1056, 0.4976, 0.8057], ["N", "2i", 0.2112, 0.2533, 0.5361]], "relaxed_in": "r²SCAN+rVV10", "starting_structure": "a measured one from the Crystallography Open Database"}, "ground_state": {"method": "r²SCAN+rVV10", "program": "dft", "energy_above_hull_meV_per_atom": 209, "magnetic_order": "none"}, "notes_on_the_results": {"notes": ["Every transition is moved up by 1.16 eV, which makes the least direct gap 3.78 eV, as in HSE06. The band gap in HSE06 is 3.67 eV, and without phonons nothing is absorbed between the two.", "The transition across r²SCAN+rVV10's least direct gap, at the zone-boundary point k = (0, 0, 0.5), is weak: its Kane energy 2|p|²/m is 0.06 eV, as a mean over polarisations. The first transition at that point whose mean Kane energy is 1 eV or more lies 0.77 eV higher.", "Some polarisation reaches 1 per μm at 3.79 eV, and at 4.05 eV all of them do, a spread of 0.25 eV. The first polarisation lies at 16° from a and the last at 46° from a, 46° apart.", "Up to 11 eV, the mean ε₂, smoothed by 0.1 eV, has 5 peaks, of which the lowest in energy and the most prominent are 7.6 at 4.6 eV, 2.8 at 5.5 eV, 2.1 at 7.2 eV and 2.6 at 8.0 eV.", "The remaining notes are on the crystal's structure and ground state.", "Its volume ends 8% smaller than in the measured structure from which it began. The calculation leaves out thermal and zero-point expansion."]}, "run_times": {"this_property": ["HSE06 single point with band energies (24 atoms, 48 k-points, bands at 4 k-points): 14 s on 16 vCPUs (AMD EPYC).", "r²SCAN+rVV10 single point with independent-particle optics (24 atoms, 80 k-points, 40-point k-mesh for the optics, 90 bands, k·p interpolation between the k-points): 13 s on 16 vCPUs (AMD EPYC).", "r²SCAN+rVV10 single point with independent-particle optics (24 atoms, 80 k-points, 1 k-point for the optics, 34 empty bands): 9 s on 16 vCPUs (AMD EPYC).", "Together these used 9.6 vCPU-minutes."]}}